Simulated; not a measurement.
{"formula": "Ag3SbS3", "space_group": "R3c", "property": "relaxed structure and formation energy", "method": {"name": "r²SCAN+rVV10", "program": "dft", "known_error": "On compounds with a large volume per atom in our tests, it missed measured formation enthalpies by 0.06 eV per atom and volumes by 1.7% on average. Its competing phases and elements may have used any of our builds. Put on one zero, their energies agreed within 0.13 meV per atom in nine of ten, but about one magnetic run in fifty ended in another state."}, "notes": ["The values with spin–orbit coupling rest on a further run, with no atom moved. All the others leave it out.", "The hull is built from a list of measured and predicted phases of these elements, in the same method. Most of those were relaxed by a learned potential and then loosely by DFT, which in a few left the potential's cell as it was.", "In our tests the cohesive energies of 22 transition metals missed by 0.4 eV per atom on average, and a compound carries its elements' errors in proportion.", "The formation energy is relative to fcc Ag, rhombohedral Sb and orthorhombic S₈.", "A real form can lie above another if it is made at high pressure or temperature. DFT can also misrank two forms, as r²SCAN puts rutile above anatase, and hcp Co above bcc.", "r²SCAN+rVV10 puts Cu's and Ag's filled d levels too high, so such a compound's gap is typically 0.6 to 1.1 eV too narrow, and can close."], "caution": "Some of these results are doubtful; see the notes after them.", "values": {"formation_energy_eV_per_atom": -0.196, "energy_above_hull_meV_per_atom": 15, "cohesive_energy_eV_per_atom": 3.27, "band_gap_eV": 0.93, "gap_is_direct": false, "least_direct_gap_eV": 1.55, "density_g_per_cm3": 5.86, "volume_Å3_per_atom": 21.91, "magnetic_order": "none", "formation_energy_with_spin_orbit_eV_per_atom": -0.191, "band_gap_with_spin_orbit_eV": 0.91, "least_direct_gap_with_spin_orbit_eV": 1.43, "dimensions_of_bonding": 3, "is_polar": true, "nearest_neighbours_Å": {"Ag–S": 2.44, "Sb–S": 2.48}, "neighbours": {"Ag": "3 S (2 at 2.44 and 1 at 2.76 Å, the nearest two 166° apart) [AgS₃, flat, with angles of 95, 99 and 166°]", "Sb": "3 S at 2.48 Å [SbS₃ trigonal pyramid]", "S": "3 Ag (2 at 2.44 and 1 at 2.76 Å) and 1 Sb at 2.48 Å"}, "shortest_distances_of_other_pairs_Å": {"Ag–Ag": 3.32, "Ag–Sb": 3.41}, "lowest_mixture_of_other_formulas": [{"formula": "Ag5SbS4", "space_group": "Cmc2_1", "share_of_atoms": 0.714, "formation_energy_eV_per_atom": -0.174, "structure_is_from": "the Materials Project"}, {"formula": "AgSbS2", "space_group": "C2/c", "share_of_atoms": 0.286, "formation_energy_eV_per_atom": -0.26, "structure_is_from": "the Materials Project"}], "energy_above_that_mixture_meV_per_atom": 3}, "measured": ["Measured at an unlisted temperature: a = 11.046 Å and c = 8.721 Å (Journal of Geosciences 55, 161, 2010; COD 9015009). The relaxed volume is 0.1% smaller. In the measured cell, the relaxed fractional coordinates put every atom within 0.21 Å of its measured place.", "The measured enthalpy of formation is −0.209 eV per atom, at 298 K, by electromotive force measurements, taken here to be of the form with space group R3c (quoted by Babanly et al., Electromotive Force and Measurement in Several Systems, 2011).", "The measured band gap is 1.91 eV, at 300 K, from the optical absorption edge, on a single crystal, taken here to be of the form with space group R3c (Rudysh et al., Physical Chemistry Chemical Physics, 2023).", "The measured highest infrared-active phonon that isn't an LO mode is 322 cm⁻¹, seen as a shoulder, at liquid-nitrogen temperature, by infrared spectroscopy, on a powder in a CsI pellet (Soptrajanov et al., Neues Jahrbuch für Mineralogie, Abhandlungen, 1993).", "The measured refractive index is 2.88, for light of 671 nm polarised along c (quoted by Fleischer et al., U.S. Geological Survey Bulletin 1627, 1984).", "The measured refractive index is 3.08, for light of 671 nm polarised in the basal plane (quoted by Fleischer et al., U.S. Geological Survey Bulletin 1627, 1984).", "A measured enthalpy of formation is usually for about 298 K, and from the elements in their standard states. It includes zero-point motion and the heat that the compound and its elements take up from 0 K, which a calculated formation energy leaves out.", "A measured gap includes the effects of vibrations and of spin–orbit coupling, which usually narrow it, and an optical one is lower again by the exciton's binding. Where the gap is indirect, a value that isn't said to be direct or indirect may be the lowest direct gap.", "Measured: band gap 1.9 eV (approximate).", "Measured: band gap 1.77 eV (single crystal, thermal gap from intrinsic conductivity, conductivity vs temperature).", "Measured: density 5.8506 g/cm³ (pyrargyrite, 299 K, X-ray density).", "Measured: density 5.85 g/cm³ (pyrargyrite, pure mineral).", "Measured: formation enthalpy -141 kJ/mol (298 K, EMF).", "Measured: formation enthalpy -141 kJ/mol (at 298 K, by electromotive force measurements).", "Measured: optical gap 1.93 eV (pyrargyrite, single crystal, 300 K, synthetic crystal, absorption edge).", "Measured: volume 21.91 Å³/atom (diffraction).", "Measured: volume 21.94 Å³/atom (diffraction)."], "structure": {"cell": {"a": 10.848, "c": 9.029}, "sites": [["Ag", "18b", 0.0858, 0.3784, 0], ["Sb", "6a", 0, 0, 0.5259], ["S", "18b", 0.1004, 0.2253, 0.6674]], "relaxed_in": "r²SCAN+rVV10", "before_relaxation": {"source": "a calculated one from the Materials Project", "space_group": "R3c", "cell": {"a": 12.216, "c": 8.522}, "sites": [["Ag", "18b", 0.0288, 0.4781, 0], ["Sb", "6a", 0, 0, 0.4704], ["S", "18b", 0.0479, 0.2039, 0.5953]]}}, "notes_on_the_results": {"notes": ["DFT reaches this structure both by itself and after a learned potential has taken the relaxation's first steps. No distortion of lower symmetry was looked for, except any that an order of spins or orbitals brings, so the crystal may be unstable against one.", "The crystal's relaxation moved far from the starting structure.", "Through its 3 S, Ag shares corners with 6 Ag (Ag–S–Ag 86 to 129°) and 3 Sb. Through its 3 S, Sb shares corners with 9 Ag.", "The crystal lies 15 meV per atom above another structure of this formula, a measured one (COD 9009268) in space group P2_1/c. That structure has a formation energy of −0.210 eV per atom and 21.4 Å³ per atom, and is listed with 28 atoms in its primitive cell. On its own mesh of k-points, that structure's gap is 1.6 eV in r²SCAN+rVV10.", "The relaxed crystal is itself among the listed phases, one from the Materials Project, and the Materials Project or the COD lists a sample in its space group.", "No moments survive from a start with parallel spins.", "The band gap is indirect, from Γ to the zone-boundary point k = (0.5, 0.5, 0). The least direct gap lies at Γ. Here k is in the reciprocal axes of the conventional cell."]}, "run_times": {"relaxation_and_ground_state": ["The learned potential PET-MAD, first guess at the structure, which DFT may not use (14 atoms): 14 s on 4 vCPUs (Intel Xeon).", "r²SCAN+rVV10 single point, 4 runs (14 atoms): from 12 s (54 k-points) to 25 s (144 k-points) on 4 vCPUs (AMD EPYC), summing to 69 s.", "r²SCAN+rVV10 relaxation, 3 runs (14 atoms): from 8 s (3×3×3 k-mesh, 2 steps) to 34 s (3×3×3 k-mesh, 12 steps) on 4 vCPUs (AMD EPYC), summing to 61 s.", "r²SCAN+rVV10 relaxation (14 atoms, 80 k-points, 5 steps): 9 s on 16 vCPUs (AMD EPYC).", "r²SCAN+rVV10 single point with band energies, 2 runs (14 atoms, 100 k-points): 10 s (bands at 19 k-points) and 14 s (bands at 64 k-points) on 16 vCPUs (AMD EPYC).", "r²SCAN+rVV10+SOC single point with band energies (14 atoms, 54 k-points, bands at 10 k-points): 16 s on 16 vCPUs (AMD EPYC).", "Together these used 23 vCPU-minutes."]}}